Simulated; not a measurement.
{"formula": "Pt3Cu5", "space_group": "Cmmm", "property": "electric field gradients and quadrupole couplings", "method": {"name": "r²SCAN", "program": "dft", "known_error": "These runs use's own PAW data, which differ from the ground state's."}, "notes": ["The gradients are for atoms at rest. Vzz is the tensor's principal value of largest size. A coupling is the size of eQVzz/h, for the isotope's tabulated quadrupole moment Q (Stone, IAEA, INDC(NDS)-0833, 2021). A site's number counts its element's sites in the structure's order.", "Spin–orbit coupling is left out, which can move the gradients at and beside Pt. In our tests it moved some heavy elements' by next to nothing, and Bi's in Bi₂Se₃ by over half."], "caution": "Some of these results are doubtful; see the notes after them.", "structure": {"cell": {"a": 7.248, "b": 7.577, "c": 3.795}, "sites": [["Pt", "2a", 0, 0, 0], ["Pt", "4j", 0, 0.2601, 0.5], ["Cu", "2b", 0.5, 0, 0], ["Cu", "4e", 0.25, 0.25, 0], ["Cu", "4h", 0.2494, 0, 0.5]], "relaxed_in": "r²SCAN", "starting_structure": "a calculated one from the Alexandria database"}, "values": {"sites": {"Pt1": {"Vzz_1e21_V_per_m2": -4.96, "asymmetry": 0.89, "Vzz_axis": "along b"}, "Pt2": {"Vzz_1e21_V_per_m2": 3.09, "asymmetry": 0.1, "Vzz_axis": "along a"}, "Cu1": {"Vzz_1e21_V_per_m2": 1.79, "asymmetry": 0.78, "isotope": "63Cu", "quadrupole_coupling_size_MHz": 9.52, "highest_NQR_line_MHz": 5.22}, "Cu2": {"Vzz_1e21_V_per_m2": 1.71, "asymmetry": 0.36, "isotope": "63Cu", "quadrupole_coupling_size_MHz": 9.12, "highest_NQR_line_MHz": 4.66}, "Cu3": {"Vzz_1e21_V_per_m2": 1.49, "asymmetry": 0.75, "isotope": "63Cu", "quadrupole_coupling_size_MHz": 7.94, "highest_NQR_line_MHz": 4.32}}}, "ground_state": {"method": "r²SCAN", "program": "dft", "energy_above_hull_meV_per_atom": 18, "magnetic_order": "none"}, "notes_on_the_results": {"notes": ["By Löwdin's projections in the DFT code, Pt1's d orbitals hold 9.17 electrons, and dxy + dx²−y² − (dxz + dyz)/2 − dz² is +0.07, with z along the axis of Vzz; Pt2's d orbitals hold 9.23 electrons, and dxy + dx²−y² − (dxz + dyz)/2 − dz² is −0.09, with z along the axis of Vzz. These counts move charge from anions to cations, so they compare only between sites with like neighbours, and to about 0.03 electron. A positive imbalance makes Vzz more positive, but uneven p orbitals, which aren't counted, often outweigh it.", "The gradient at Pt1 and Pt2 is what is left of large parts that cancel.", "At Cu1, Cu2 and Cu3, a coarser mesh of k-points may change the gradient by up to a quarter, or by 0.04 × 10²¹ V/m² where it is small.", "We haven't compared a gradient at Pt1 and Pt2 with measurement, so the known error doesn't cover it.", "Where the asymmetry is near 1, Vzz's sign and axis say little."]}, "run_times": {"this_property": ["r²SCAN single point with electric field gradients (8 atoms, 3,840 k-points): 71 s on 4 vCPUs (Intel Xeon).", "r²SCAN single point with electric field gradients on a coarser k-mesh as a check (8 atoms, 1,728 k-points): 70 s on 4 vCPUs (Intel Xeon).", "r²SCAN single point (8 atoms, 900 k-points): 1.9 min on 4 vCPUs (Intel Xeon).", "Together these used 17 vCPU-minutes."]}}